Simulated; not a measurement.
{"formula": "ZnGaAl4", "space_group": "P2_1/m", "property": "relaxed structure and formation energy", "method": {"name": "r²SCAN", "program": "dft", "known_error": "On alloys and other crystals with few anions or none in our tests, it missed measured formation enthalpies by 0.05 eV per atom and volumes by 1.5% on average. Its competing phases and elements may have used any of our builds. Put on one zero, their energies agreed within 0.13 meV per atom in nine of ten, but about one magnetic run in fifty ended in another state."}, "notes": ["A learned potential took the relaxation's first steps, and DFT finished it. No distortion of lower symmetry was looked for, except any that an order of spins or orbitals brings, so the crystal may be unstable against one.", "The hull is built from a list of measured and predicted phases of these elements, in the same method. Most of those were relaxed by a learned potential and then loosely by DFT, which in a few left the potential's cell as it was.", "The states at the Fermi level are averaged over about 0.1 eV.", "A label such as Al1 counts that element's sites, in the structure's order.", "The formation energy is relative to hcp Zn, α-Ga and fcc Al.", "Our list of phases has no other structure of this formula, so none was compared."], "values": {"formation_energy_eV_per_atom": 0.054, "energy_above_hull_meV_per_atom": 54, "cohesive_energy_eV_per_atom": 3.06, "band_gap_eV": 0.0, "states_at_fermi_level_per_eV_per_atom": 0.35, "unenhanced_sommerfeld_coefficient_mJ_per_K2_per_mol_of_atoms": 0.81, "density_g_per_cm3": 4.23, "volume_Å3_per_atom": 15.9, "magnetic_order": "none", "dimensions_of_bonding": 3, "is_polar": false, "nearest_neighbours_Å": {"Al–Al": 2.79, "Zn–Al": 2.79, "Ga–Al": 2.81}, "neighbours": {"Zn": "8 Al (2 at 2.79, 2 at 2.81 and 4 at 2.84 Å), 2 Zn at 2.82 Å and 2 Ga at 2.82 Å [cuboctahedron]", "Ga": "10 Al at 2.81 to 2.86 Å and 2 Zn at 2.82 Å [cuboctahedron]", "Al1": "7 Al at 2.79 to 2.82 Å, 1 Ga at 2.83 Å and 4 Zn at 2.84 Å [cuboctahedron]", "Al2": "2 Zn at 2.79 Å, 7 Al (1 at 2.79 and 6 at 2.84 Å) and 3 Ga at 2.82 Å [cuboctahedron]", "Al3": "8 Al at 2.80 to 2.84 Å, 1 Zn at 2.81 Å and 3 Ga (1 at 2.81, 1 at 2.82 and 1 at 2.86 Å) [cuboctahedron]"}, "shortest_distances_of_other_pairs_Å": {"Ga–Ga": 3.95}, "lowest_mixture_of_other_formulas": [{"formula": "Al", "share_of_atoms": 0.667}, {"formula": "Ga", "share_of_atoms": 0.167}, {"formula": "Zn", "share_of_atoms": 0.167}], "energy_above_that_mixture_meV_per_atom": 54}, "structure": {"cell": {"a": 4.928, "b": 5.633, "c": 6.872, "beta": 90.1}, "sites": [["Zn", "2a", 0, 0, 0], ["Ga", "2e", 0.1629, 0.25, 0.665], ["Al", "2e", 0.5005, 0.25, 0.9995], ["Al", "2e", 0.8326, 0.25, 0.3295], ["Al", "4f", 0.3332, 0.4999, 0.3323]], "relaxed_in": "r²SCAN", "before_relaxation": {"source": "a calculated one from the Alexandria database", "space_group": "P2_1/m", "cell": {"a": 4.774, "b": 6.048, "c": 6.938, "beta": 90.84}, "sites": [["Zn", "2a", 0, 0, 0], ["Ga", "2e", 0.1663, 0.25, 0.6664], ["Al", "2e", 0.5002, 0.25, 0.9999], ["Al", "2e", 0.8308, 0.25, 0.3305], ["Al", "4f", 0.3316, 0.5003, 0.331]]}}, "notes_on_the_results": {"notes": ["No moments survive from a start with parallel spins."]}, "run_times": {"relaxation_and_ground_state": ["The learned potential PET-MAD, first guess at the structure, which DFT may not use (12 atoms): 11 s on 4 vCPUs (Intel Xeon).", "r²SCAN single point, 2 runs (12 atoms): 6 s (168 k-points, light settings) and 10 s (48 k-points, spin-polarised) on 4 vCPUs (AMD EPYC).", "r²SCAN single point, 2 runs (12 atoms): 9 s (480 k-points) and 10 s (168 k-points, spin-polarised, light settings) on 16 vCPUs.", "r²SCAN relaxation, 2 runs (12 atoms): 17 s (200 k-points, 11 steps) and 23 s (480 k-points, 6 steps) on 16 vCPUs.", "r²SCAN single point with band energies (12 atoms, 240 k-points, bands at 344 k-points): 11 s on 16 vCPUs (AMD EPYC).", "Together these used 20 vCPU-minutes."]}}